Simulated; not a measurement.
{"formula": "BaRuSn3", "space_group": "I4mm", "property": "relaxed structure and formation energy", "method": {"name": "r²SCAN", "program": "dft", "known_error": "On alloys and other crystals with few anions or none in our tests, it missed measured formation enthalpies by 0.05 eV per atom and volumes by 1.5% on average. Its competing phases and elements may have used any of our builds. Put on one zero, their energies agreed within 0.13 meV per atom in nine of ten, but about one magnetic run in fifty ended in another state."}, "notes": ["A learned potential took the relaxation's first steps, and DFT finished it. No distortion of lower symmetry was looked for, except any that an order of spins or orbitals brings, so the crystal may be unstable against one.", "The values with spin–orbit coupling rest on a further run, with no atom moved. All the others leave it out.", "The hull is built from a list of measured and predicted phases of these elements, in the same method. Most of those were relaxed by a learned potential and then loosely by DFT, which in a few left the potential's cell as it was.", "In our tests the cohesive energies of 22 transition metals missed by 0.4 eV per atom on average, and a compound carries its elements' errors in proportion.", "The states at the Fermi level are averaged over about 0.1 eV.", "A label such as Sn1 counts that element's sites, in the structure's order.", "The formation energy is relative to bcc Ba, hcp Ru and grey Sn.", "Our list of phases has no other structure of this formula, so none was compared.", "r²SCAN puts grey tin, the reference for Sn, about 0.1 eV per atom too far below white tin, the metal (against the real difference in Mehl et al., arXiv:2010.07168). So a metal's formation energy can be about 0.1 eV too high for each Sn atom, as our fit to measured intermetallics also finds, with a wide scatter. That changes its energy above the hull only where elemental Sn is a competing phase."], "values": {"formation_energy_eV_per_atom": -0.415, "energy_above_hull_meV_per_atom": 53, "cohesive_energy_eV_per_atom": 4.04, "band_gap_eV": 0.0, "states_at_fermi_level_per_eV_per_atom": 0.78, "unenhanced_sommerfeld_coefficient_mJ_per_K2_per_mol_of_atoms": 1.83, "density_g_per_cm3": 7.34, "volume_Å3_per_atom": 26.91, "magnetic_order": "none", "formation_energy_with_spin_orbit_eV_per_atom": -0.416, "band_gap_with_spin_orbit_eV": 0.0, "states_at_fermi_level_with_spin_orbit_per_eV_per_atom": 0.77, "dimensions_of_bonding": 3, "is_polar": true, "nearest_neighbours_Å": {"Ru–Sn": 2.56, "Ba–Sn": 3.55}, "neighbours": {"Ba": "12 Sn (4 at 3.55, 4 at 3.71 and 4 at 3.73 Å) and 5 Ru (1 at 3.81 and 4 at 3.90 Å)", "Ru": "5 Sn (1 at 2.56 and 4 at 2.65 Å) and 5 Ba (1 at 3.81 and 4 at 3.90 Å)", "Sn1": "1 Ru at 2.56 Å, 4 Sn at 3.19 Å and 4 Ba at 3.55 Å", "Sn2": "2 Ru at 2.65 Å (136° apart), 6 Sn (2 at 3.19 and 4 at 3.47 Å) and 4 Ba (2 at 3.71 and 2 at 3.73 Å)"}, "lowest_mixture_of_other_formulas": [{"formula": "BaSn2", "space_group": "P-3m1", "share_of_atoms": 0.6, "formation_energy_eV_per_atom": -0.696, "structure_is_from": "the Materials Project"}, {"formula": "Ru2Sn3", "space_group": "P-4c2", "share_of_atoms": 0.333, "formation_energy_eV_per_atom": -0.151, "structure_is_from": "the Materials Project"}, {"formula": "Ru", "share_of_atoms": 0.067}], "energy_above_that_mixture_meV_per_atom": 53}, "structure": {"cell": {"a": 4.905, "c": 11.186}, "sites": [["Ba", "2a", 0, 0, 0], ["Ru", "2a", 0, 0, 0.3403], ["Sn", "2a", 0, 0, 0.5688], ["Sn", "4b", 0, 0.5, 0.2515]], "relaxed_in": "r²SCAN", "before_relaxation": {"source": "a calculated one from the Alexandria database", "space_group": "I4mm", "cell": {"a": 4.936, "c": 11.234}, "sites": [["Ba", "2a", 0, 0, 0], ["Ru", "2a", 0, 0, 0.3422], ["Sn", "2a", 0, 0, 0.5715], ["Sn", "4b", 0, 0.5, 0.2521]]}}, "notes_on_the_results": {"notes": ["No lower state came from starting with parallel or opposed spins."]}, "run_times": {"relaxation_and_ground_state": ["The learned potential PET-MAD, first guess at the structure, which DFT may not use (5 atoms): 14 s on 4 vCPUs (AMD EPYC).", "r²SCAN single point, 8 runs: from 7 s (5 atoms, 256 k-points, light settings) to 20 s (10 atoms, 128 k-points, spin-polarised, light settings) on 4 vCPUs (AMD EPYC), summing to 1.8 min.", "r²SCAN single point (10 atoms, 128 k-points, spin-polarised, light settings): 9 s on 16 vCPUs (AMD EPYC).", "r²SCAN relaxation (5 atoms, 288 k-points, 5 steps): 16 s on 4 vCPUs (AMD EPYC).", "r²SCAN single point with band energies (5 atoms, 400 k-points, bands at 153 k-points): 27 s on 4 vCPUs (AMD EPYC).", "r²SCAN single point with density of states (5 atoms, 147 k-points, 1,176-point k-mesh for the density of states): 22 s on 4 vCPUs (AMD EPYC).", "r²SCAN+SOC single point with density of states (5 atoms, 147 k-points, 1,176-point k-mesh for the density of states): 19 s on 16 vCPUs (AMD EPYC).", "Together these used 20 vCPU-minutes."]}}